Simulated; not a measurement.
{"formula": "Pr3Ni6Si2", "space_group": "Im-3m", "property": "optical response and colour of a metal", "method": {"name": "r²SCAN", "program": "our DFT code", "known_error": "In our tests on 21 metals, its reflectance near 633 nm missed the measured one by 4 percentage points in the median, but by 19 to 28 in copper, TiN and AuAl₂, and in an earlier test by 38 in VN."}, "notes": ["The spectrum is that of independent particles, without local fields or spin–orbit coupling. The free electrons' damping isn't calculated, but taken as 0.1 eV. The transitions between bands are smeared by 0.1 eV, and their lifetimes, which would smooth peaks and dips, are left out.", "A reflectance is a flat surface's at normal incidence, and the colour is that of its mirror reflection in daylight. They and ε are means over polarisations. The film is free-standing and has that mean ε, and the sunlight is AM1.5G. The sphere is far smaller than the wavelength, and a value for a range is a mean over photon energy. The dip is the lowest clear local minimum from 390 to 750 nm, and its place is only rough.", "The 4f electrons of Pr are held in the core, so every transition from or to them is missing.", "The lowest plasmon is taken as the first energy at which ε₁ rises through zero with an ε₂ under 2, or under 5 if that zero is sharp. The strongest peak of energy loss can lie far higher. Over 8 eV ε₁ often grazes zero, so the plasmon can be many eV wide, and another zero could have counted. Its energy hasn't been tested against measurement.", "The remaining notes are on the crystal's structure and ground state.", "Pr is calculated as trivalent, with its 4f electrons held in the core, so their moment and levels are left out. Its PAW file is pslibrary's, regenerated with an added f projector that was set by agreement with VASP."], "values": {"unscreened_plasma_energy_of_free_electrons_eV": 1.5, "lowest_plasmon_eV": 14.58, "interband_onset_eV": null, "reflectance_percent": {"450 nm": 51, "550 nm": 60, "633 nm": 69, "650 nm": 69}, "permittivity_at_633_nm": {"ε1": -14, "ε2": 25}, "dip_in_reflectance": {"wavelength_nm": 490, "reflectance_percent": 46}, "interband_ε2": {"0.5 eV": 66, "0.75 eV": 59, "1 eV": 36, "1.25 eV": 34, "1.5 eV": 50, "2 eV": 23, "3 eV": 14, "5 eV": 6.5}, "plasmonic_quality_−ε1/ε2_at_633_nm": 0.56, "colour_CIELAB": {"L*": 82, "a*": 7, "b*": 10, "C*": 12}, "sunlight_absorbed_by_an_opaque_piece_percent": 39, "daylight_through_a_10_nm_film_percent": 27, "absorption_of_a_small_sphere_in_water_um2_per_um3": {"400 to 700 nm": 16, "700 to 1350 nm": 3.1}, "mean_interband_ε2_from_800_to_2500_nm": 47}, "structure": {"cell": {"a": 8.94}, "sites": [["Pr", "12e", 0.2868, 0, 0], ["Ni", "24h", 0, 0.3289, 0.3289], ["Si", "8c", 0.25, 0.25, 0.25]], "relaxed_in": "r²SCAN", "starting_structure": "a calculated one from the Materials Project"}, "ground_state": {"method": "r²SCAN", "program": "our DFT code", "energy_above_hull_meV_per_atom": 55, "magnetic_order_without_4f_moments": "none"}, "notes_on_the_results": {"notes": ["The mean ε₁ first rises through zero at 2.52 eV, but with an ε₂ of 13 that is too damped to count as a plasmon. The lowest zero that is sharp, or has little loss, is the plasmon at 14.58 eV.", "Up to 8 eV, the mean ε₂ of the transitions between bands has local peaks of 50 at 1.5 eV, 16 at 2.8 eV and 6.6 at 6.3 eV. It is already over 1 at 0.3 eV, the lowest energy that is looked at, so no onset is given. A clear window, in which it stays under 1 just above the plasmon, is looked for only where the plasmon lies under 5 eV.", "Between 0.5 and 5 eV, a small sphere of it in water absorbs with its most prominent peak at 2.43 eV, where its cross-section for each volume is 22 μm² per μm³ and ε is −2.3 + 12i. By 5 eV that cross-section has risen further, to 77. The sphere's plasmon needs ε₁ near −3.5 and a small ε₂."]}, "run_times": {"this_property": ["Our DFT code, r²SCAN single point with independent-particle optics (22 atoms, 6×6×6 k-mesh, 347 bands, k·p interpolation between the k-points): 3.4 min on 4 vCPUs (AMD EPYC)."]}}